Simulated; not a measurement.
{"formula": "C21H15ClO2S", "space_group": "P-1", "property": "orbital make-up of the electronic states", "method": {"name": "r²SCAN+rVV10, with Löwdin's projections of the states", "program": "our DFT code", "known_error": "In our tests on 61 crystals, our DFT code and VASP agreed within 0.05 eV on a centre and 1 point on a share nine times in ten, but another choice of orbitals often changes a share by 10 to 60% of itself, and typically moves a centre by 0.1 eV, or by 0.3 for an early metal's d and 0.7 for a metal's p."}, "notes": ["Our DFT code projects the states on free atoms' orbitals, made orthogonal by Löwdin's method, and our own script averages over energy, so counts and shares are approximate.", "A shell's centre is the mean energy of the middle 80% of its filled states, over all its element's atoms, and its marks are the means around their 10% and 90% points. Its count includes its share of the bonds, so a formally empty shell has one too.", "What a shell has below the lowest energy that is counted, as in the 2s bands of N, O and F, is left out, so its count can be short.", "Energies are from the valence-band top, and states are counted down to −12 eV. A shell may have gaps between its marks, so its centre is a mean and needn't be a level. Weight in a distant band can pull a mark far out, and the centre too.", "The shares of the highest filled and the lowest empty state are means over any states that are degenerate with them. Those within 0.3 eV can differ, since a flatter band nearby can outweigh that state.", "The rest of the states lies in shells that aren't named, such as most elements' outer s, or in no orbital, as between the atoms.", "The remaining notes are on the crystal's structure and ground state.", "In a crystal of molecules, the gap in r²SCAN+rVV10 was typically 35 to 45% narrower than by G₀W₀ in our tests."], "structure": {"cell": {"a": 8.199, "b": 10.052, "c": 10.913, "alpha": 67.86, "beta": 75.38, "gamma": 79.21}, "sites": [["C", "2i", -0.0015, 0.4117, 0.3967], ["C", "2i", 0.0604, 0.5571, 0.1184], ["C", "2i", 0.0769, 0.1333, 0.1979], ["C", "2i", 0.0943, 0.0396, 0.1278], ["C", "2i", 0.1013, 0.4816, 0.8146], ["C", "2i", 0.1296, 0.5552, 0.6761], ["C", "2i", 0.1312, 0.0869, 0.3189], ["C", "2i", 0.1595, 0.4509, 0.3285], ["C", "2i", 0.1665, 0.8984, 0.1804], ["C", "2i", 0.1902, 0.5229, 0.1896], ["C", "2i", 0.2045, 0.945, 0.3727], ["C", "2i", 0.2217, 0.8507, 0.3017], ["C", "2i", 0.2641, 0.9041, 0.4975], ["C", "2i", 0.3013, 0.2032, 0.6825], ["C", "2i", 0.3196, 0.7766, 0.5894], ["C", "2i", 0.3256, 0.9617, 0.6556], ["C", "2i", 0.3478, 0.0437, 0.7266], ["C", "2i", 0.3618, 0.8117, 0.6931], ["C", "2i", 0.4149, 0.966, 0.8417], ["C", "2i", 0.4278, 0.7351, 0.8098], ["C", "2i", 0.4544, 0.8163, 0.8797], ["H", "2i", 0.0272, 0.6434, 0.4948], ["H", "2i", 0.0223, 0.244, 0.1584], ["H", "2i", 0.0538, 0.077, 0.0319], ["H", "2i", 0.0857, 0.6145, 0.0104], ["H", "2i", 0.1186, 0.1611, 0.3719], ["H", "2i", 0.1826, 0.8247, 0.1259], ["H", "2i", 0.1644, 0.2282, 0.7124], ["H", "2i", 0.2051, 0.4542, 0.8676], ["H", "2i", 0.262, 0.4279, 0.382], ["H", "2i", 0.2826, 0.7415, 0.338], ["H", "2i", 0.3154, 0.5547, 0.1376], ["H", "2i", 0.3344, 0.2524, 0.5727], ["H", "2i", 0.3654, 0.2537, 0.7273], ["H", "2i", 0.4393, 0.0229, 0.901], ["H", "2i", 0.4598, 0.6196, 0.8416], ["O", "2i", 0.266, 0.0169, 0.5388], ["O", "2i", 0.4583, 0.511, 0.6769], ["S", "2i", 0.3395, 0.5994, 0.5855], ["Cl", "2i", 0.4551, 0.2718, 0.9781]], "relaxed_in": "r²SCAN+rVV10", "starting_structure": "a measured one from the Crystallography Open Database"}, "values": {"filled_shells": {"C 2p": {"electrons_per_atom": 2.8, "centre_eV": -5.08, "lower_mark_eV": -9.6, "upper_mark_eV": -1.3}, "H 1s": {"electrons_per_atom": 0.7, "centre_eV": -5.93, "lower_mark_eV": -9.9, "upper_mark_eV": -3.5}, "O 2p": {"electrons_per_atom": 4.4, "centre_eV": -4.4, "lower_mark_eV": -8.4, "upper_mark_eV": -1.2}, "S 3p": {"electrons_per_atom": 2.7, "centre_eV": -5.5, "lower_mark_eV": -9.1, "upper_mark_eV": -1.2}, "Cl 3p": {"electrons_per_atom": 5.1, "centre_eV": -3.56, "lower_mark_eV": -6.8, "upper_mark_eV": -1.8}}, "shares_within_0.3_eV_of_the_valence_band_top_percent": {"C 2p": 75, "O 2p": 12, "S 3p": 6, "Cl 3p": 2, "the rest": 4}, "shares_within_0.3_eV_of_the_conduction_band_bottom_percent": {"C 2p": 87, "O 2p": 5, "S 3p": 2, "H 1s": 1, "the rest": 5}, "shares_of_the_highest_filled_state_percent": {"C 2p": 80, "O 2p": 9, "S 3p": 5, "Cl 3p": 3, "the rest": 3}, "shares_of_the_lowest_empty_state_percent": {"C 2p": 89, "O 2p": 4, "S 3p": 1, "H 1s": 1, "the rest": 5}}, "ground_state": {"method": "r²SCAN+rVV10", "program": "our DFT code", "energy_above_hull_meV_per_atom": 226, "magnetic_order": "none"}, "run_times": {"this_property": ["Our DFT code, r²SCAN+rVV10 single point with density of states (80 atoms, 36 k-points, 252-point k-mesh for the density of states): 3.5 min on 16 vCPUs (AMD EPYC)."]}}